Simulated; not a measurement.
{"formula": "PbTe", "space_group": "I4/mmm", "property": "effective masses", "method": {"name": "r²SCAN+rVV10 without spin–orbit coupling or phonons, as the bare bands' conductivity masses, averaged over each edge's carriers at 300 K", "program": "The DFT code and BoltzTraP2 26.3.1"}, "notes": ["A carrier's mass is the harmonic mean over directions.", "The distance to the next band is the least at one k-point, among the states within 0.1 eV of the edge.", "Spin–orbit coupling on its heavy atoms can change the masses markedly.", "Coordinates of k are in the reciprocal axes of the conventional cell.", "The remaining notes are on the crystal's structure and ground state.", "Without spin–orbit coupling, the gap in r²SCAN+rVV10 of a compound of Pb, Bi or Po can be far wider than the real one, as it is in PbTe and Bi₂Te₃.", "With spin–orbit coupling a gap in r²SCAN+rVV10 is usually too narrow, so it needn't be nearer the real one than the gap without."], "caution": "Some of these results are doubtful; see the notes after them.", "values": {"electron_mass_mₑ": 0.28, "electron_masses_by_direction_mₑ": {"in the ab plane": 3.1, "along c": 0.099}, "electron_density_of_states_mass_mₑ": 2.0, "effective_density_of_conduction_states_at_300_K_per_cm3": 7.2e+19, "conduction_bottom_at": "near k = (0.13, 0.07, 1)", "distance_to_the_next_conduction_band_eV": 1.3, "hole_mass_mₑ": 0.39, "hole_masses_by_direction_mₑ": {"in the ab plane": 1.3, "along c": 0.16}, "hole_density_of_states_mass_mₑ": 0.64, "effective_density_of_valence_states_at_300_K_per_cm3": 1.3e+19, "valence_top_at": "Γ", "distance_to_the_next_valence_band_eV": 1.49}, "measured": ["Measured on PbTe (halite, Fm-3m): electron mass 0.21 m_e (density-of-states).", "Measured on PbTe (Fm-3m): electron mass 0.22 m_e (mean value).", "Measured on PbTe (Fm-3m): electron mass 0.22 m_e (300 K).", "Measured on PbTe (halite, Fm-3m): hole mass 0.14 m_e (density-of-states).", "Measured on PbTe (halite, Fm-3m): hole mass 0.2 m_e (300 K).", "Measured on PbTe (Fm-3m): hole mass 0.2 m_e (overall value).", "Measured on PbTe (rock salt, Fm-3m): hole mass 0.2 m_e."], "structure": {"cell": {"a": 4.616, "c": 13.652}, "sites": [["Pb", "4e", 0, 0, 0.1415], ["Te", "4e", 0, 0, 0.3598]], "relaxed_in": "r²SCAN+rVV10", "starting_structure": "a calculated one from the Alexandria database"}, "ground_state": {"method": "r²SCAN+rVV10", "program": "dft", "energy_above_hull_meV_per_atom": 105, "magnetic_order": "none"}, "notes_on_the_results": {"notes": ["Spin–orbit coupling may invert these bands, which would make these masses false.", "The remaining notes are on the crystal's structure and ground state.", "The crystal lies 105 meV per atom above another structure of this formula, a measured one (COD 9011358) in space group Fm-3m.", "Spin–orbit coupling takes the ground state's density of states at the Fermi level from 0.00 to 0.05 per eV per atom."], "on_the_method": {"known_error": "Spin–orbit coupling takes much of this crystal's gap, so these masses can be far off, which our tests don't cover."}}, "run_times": {"this_property": ["r²SCAN+rVV10 single point with band energies, 5 runs (4 atoms, 147 k-points): from 5 s (bands at 1 k-point) to 12 s (bands at 253 k-points) on 4 vCPUs (AMD EPYC), summing to 47 s.", "r²SCAN+rVV10 single point with band energies, 2 runs (4 atoms, 147 k-points, bands at 320 k-points): 6 to 7 s each on 16 vCPUs (AMD EPYC).", "BoltzTraP2, band interpolation and Boltzmann transport (4 atoms, 2 bands, 707 irreducible k-points): 22 s on 4 vCPUs (AMD EPYC).", "Together these used 8.1 vCPU-minutes."]}}